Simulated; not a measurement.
{"formula": "C13H14N2O5S", "space_group": "P-1", "property": "orbital make-up of the electronic states", "method": {"name": "r²SCAN+rVV10, with Löwdin's projections of the states", "program": "our DFT code", "known_error": "In our tests on 61 crystals, our DFT code and VASP agreed within 0.05 eV on a centre and 1 point on a share nine times in ten, but another choice of orbitals often changes a share by 10 to 60% of itself, and typically moves a centre by 0.1 eV, or by 0.3 for an early metal's d and 0.7 for a metal's p."}, "notes": ["Our DFT code projects the states on free atoms' orbitals, made orthogonal by Löwdin's method, and our own script averages over energy, so counts and shares are approximate.", "A shell's centre is the mean energy of the middle 80% of its filled states, over all its element's atoms, and its marks are the means around their 10% and 90% points. Its count includes its share of the bonds, so a formally empty shell has one too.", "Energies are from the valence-band top, and states are counted down to −12 eV. A shell may have gaps between its marks, so its centre is a mean and needn't be a level. Weight in a distant band can pull a mark far out, and the centre too.", "The shares of the highest filled and the lowest empty state are means over any states that are degenerate with them. Those within 0.3 eV can differ, since a flatter band nearby can outweigh that state.", "The rest of the states lies in shells that aren't named, such as most elements' outer s, or in no orbital, as between the atoms.", "The remaining notes are on the crystal's structure and ground state.", "In a crystal of molecules, the gap in r²SCAN+rVV10 was typically 35 to 45% narrower than by G₀W₀ in our tests."], "caution": "Some of these results are doubtful; see the notes after them.", "values": {"filled_shells": {"C 2p": {"electrons_per_atom": 2.6, "centre_eV": -5.52, "lower_mark_eV": -9.7, "upper_mark_eV": -1.6}, "H 1s": {"electrons_per_atom": 0.6, "centre_eV": -6.19, "lower_mark_eV": -9.7, "upper_mark_eV": -3.7}, "O 2p": {"electrons_per_atom": 4.6, "centre_eV": -4.51, "lower_mark_eV": -8.6, "upper_mark_eV": -1.6}, "N 2p": {"electrons_per_atom": 3.3, "centre_eV": -5.94, "lower_mark_eV": -10.4, "upper_mark_eV": -1.4}, "S 3p": {"electrons_per_atom": 4.4, "centre_eV": -1.62, "lower_mark_eV": -5.3, "upper_mark_eV": -0.3}}, "shares_within_0.3_eV_of_the_valence_band_top_percent": {"C 2p": 56, "S 3p": 21, "O 2p": 19, "N 2p": 1, "H 1s": 1, "the rest": 2}, "shares_within_0.3_eV_of_the_conduction_band_bottom_percent": {"C 2p": 76, "O 2p": 17, "S 3p": 1, "N 2p": 1, "H 1s": 1, "the rest": 4}, "shares_of_the_highest_filled_state_percent": {"C 2p": 61, "O 2p": 22, "S 3p": 14, "N 2p": 1, "the rest": 1}, "shares_of_the_lowest_empty_state_percent": {"C 2p": 79, "O 2p": 16, "H 1s": 1, "S 3p": 1, "the rest": 4}}, "structure": {"cell": {"a": 7.291, "b": 8.841, "c": 11.132, "alpha": 92.5, "beta": 107.89, "gamma": 97.27}, "sites": [["C", "2i", 0.0641, 0.3013, 0.4451], ["C", "2i", 0.1595, 0.7792, 0.1709], ["C", "2i", 0.1714, 0.7098, 0.0614], ["C", "2i", 0.1917, 0.9399, 0.1933], ["C", "2i", 0.1965, 0.0199, 0.3071], ["C", "2i", 0.2158, 0.7994, 0.9695], ["C", "2i", 0.232, 0.0261, 0.0989], ["C", "2i", 0.238, 0.1755, 0.3231], ["C", "2i", 0.2446, 0.9591, 0.9879], ["C", "2i", 0.2604, 0.2632, 0.2213], ["C", "2i", 0.3192, 0.2973, 0.7177], ["C", "2i", 0.3529, 0.3833, 0.8432], ["C", "2i", 0.4203, 0.3046, 0.5263], ["H", "2i", 0.0258, 0.7967, 0.5355], ["H", "2i", -0.0104, 0.3406, 0.3537], ["H", "2i", 0.093, 0.3933, 0.5194], ["H", "2i", 0.1305, 0.7113, 0.2435], ["H", "2i", 0.151, 0.5862, 0.0451], ["H", "2i", 0.1718, 0.956, 0.3831], ["H", "2i", 0.2743, 0.8014, 0.8118], ["H", "2i", 0.2305, 0.4464, 0.8352], ["H", "2i", 0.2989, 1.003, 0.7014], ["H", "2i", 0.2761, 0.0295, 0.9175], ["H", "2i", 0.3544, 0.303, 0.9149], ["H", "2i", 0.3778, 0.8592, 0.6568], ["H", "2i", 0.4857, 0.466, 0.8717], ["H", "2i", 0.4646, 0.5509, 0.3118], ["O", "2i", 0.2067, 0.1764, 0.682], ["O", "2i", 0.2286, 0.7263, 0.8656], ["O", "2i", 0.2594, 0.1821, 0.1135], ["O", "2i", 0.2779, 0.4024, 0.2213], ["O", "2i", 0.3598, 0.9133, 0.7301], ["N", "2i", 0.2476, 0.2579, 0.4385], ["N", "2i", 0.4203, 0.3653, 0.6438], ["S", "2i", 0.3643, 0.7001, 0.4977]], "relaxed_in": "r²SCAN+rVV10", "starting_structure": "a measured one from the Crystallography Open Database"}, "ground_state": {"method": "r²SCAN+rVV10", "program": "our DFT code", "energy_above_hull_meV_per_atom": 199, "magnetic_order": "none"}, "notes_on_the_results": {"notes": ["What a shell has below the lowest energy that is counted, as in the 2s bands of N, O and F, is left out, so its count can be short. That limit may run through a band here, so the marks and centres of N 2p may depend on it.", "The remaining notes are on the crystal's structure and ground state.", "Its volume ends 7% smaller than in the measured structure from which it began. The calculation leaves out thermal and zero-point expansion."]}, "run_times": {"this_property": ["Our DFT code, r²SCAN+rVV10 single point with density of states (70 atoms, 36 k-points, 336-point k-mesh for the density of states): 2.9 min on 16 vCPUs (AMD EPYC)."]}}